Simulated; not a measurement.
{"formula": "CaPt5Si2", "space_group": "Immm", "property": "electric field gradients and quadrupole couplings", "method": {"name": "r²SCAN", "program": "dft", "known_error": "These runs use's own PAW data, which differ from the ground state's."}, "notes": ["The gradients are for atoms at rest. Vzz is the tensor's principal value of largest size. A coupling is the size of eQVzz/h, for the isotope's tabulated quadrupole moment Q (Stone, IAEA, INDC(NDS)-0833, 2021). A site's number counts its element's sites in the structure's order.", "Spin–orbit coupling is left out, which can move the gradients at and beside Pt. In our tests it moved some heavy elements' by next to nothing, and Bi's in Bi₂Se₃ by over half."], "caution": "Some of these results are doubtful; see the notes after them.", "structure": {"cell": {"a": 3.879, "b": 6.987, "c": 9.778}, "sites": [["Ca", "2a", 0, 0, 0], ["Pt", "2d", 0.5, 0, 0.5], ["Pt", "8l", 0, 0.2004, 0.3501], ["Si", "4j", 0.5, 0, 0.2554]], "relaxed_in": "r²SCAN", "starting_structure": "a calculated one from the Alexandria database"}, "values": {"sites": {"Ca": {"Vzz_1e21_V_per_m2": 1.96, "asymmetry": 0.37, "isotope": "43Ca", "quadrupole_coupling_size_MHz": 1.94, "highest_NQR_line_MHz": 0.409}, "Pt1": {"Vzz_1e21_V_per_m2": 6.06, "asymmetry": 0.06, "Vzz_axis": "along b"}, "Pt2": {"Vzz_1e21_V_per_m2": -7.03, "asymmetry": 0.03, "Vzz_axis": "towards a neighbouring Si"}, "Si": {"Vzz_1e21_V_per_m2": 3.99, "asymmetry": 0.25}}}, "ground_state": {"method": "r²SCAN", "program": "dft", "energy_above_hull_meV_per_atom": 48, "magnetic_order": "none"}, "notes_on_the_results": {"notes": ["By Löwdin's projections in the DFT code, Pt1's d orbitals hold 8.98 electrons, and dxy + dx²−y² − (dxz + dyz)/2 − dz² is −0.14, with z along the axis of Vzz; Pt2's d orbitals hold 9.02 electrons, and dxy + dx²−y² − (dxz + dyz)/2 − dz² is +0.13, with z along the axis of Vzz. These counts move charge from anions to cations, so they compare only between sites with like neighbours, and to about 0.03 electron. A positive imbalance makes Vzz more positive, but uneven p orbitals, which aren't counted, often outweigh it.", "The gradient at Pt1 and Pt2 is what is left of large parts that cancel.", "At Ca and Si, a coarser mesh of k-points may change the gradient by up to a quarter, or by 0.04 × 10²¹ V/m² where it is small.", "We haven't compared a gradient at Pt1 and Pt2 with measurement, so the known error doesn't cover it."]}, "run_times": {"this_property": ["r²SCAN single point with electric field gradients (8 atoms, 3,600 k-points): 2.9 min on 4 vCPUs (Intel Xeon).", "r²SCAN single point with electric field gradients on a coarser k-mesh as a check (8 atoms, 1,536 k-points): 60 s on 4 vCPUs (Intel Xeon).", "r²SCAN single point (8 atoms, 675 k-points): 25 s on 4 vCPUs (AMD EPYC).", "Together these used 17 vCPU-minutes."]}}